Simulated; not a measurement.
{"formula": "LiSr2CuP2", "space_group": "P-6m2", "property": "orbital make-up of the electronic states", "method": {"name": "r²SCAN, with Löwdin's projections of the states", "program": "our DFT code", "known_error": "In our tests on 61 crystals, our DFT code and VASP agreed within 0.05 eV on a centre and 1 point on a share nine times in ten, but another choice of orbitals often changes a share by 10 to 60% of itself, and typically moves a centre by 0.1 eV, or by 0.3 for an early metal's d and 0.7 for a metal's p."}, "notes": ["Our DFT code projects the states on free atoms' orbitals, made orthogonal by Löwdin's method, and our own script averages over energy, so counts and shares are approximate.", "A shell's centre is the mean energy of the middle 80% of its filled states, over all its element's atoms, and its marks are the means around their 10% and 90% points. Its count includes its share of the bonds, so a formally empty shell has one too.", "Energies are from the valence-band top, and states are counted down to −12 eV, or −17 for P 3p. A shell may have gaps between its marks, so its centre is a mean and needn't be a level. Weight in a distant band can pull a mark far out, and the centre too.", "The shares of the highest filled and the lowest empty state are means over any states that are degenerate with them. Those within 0.3 eV can differ, since a flatter band nearby can outweigh that state.", "The rest of the states lies in shells that aren't named, such as most elements' outer s, or in no orbital, as between the atoms. Most metals' empty p shells aren't projected on, so their neighbours' counts and shares take in part of that weight.", "The empty d shell of Sr is projected on for the shares, and not for the counts.", "The d shell of Sr is wide enough to take in part of the neighbours' states, so its weight in the filled states can be too high."], "values": {"filled_shells": {"Cu 3d": {"electrons_per_atom": 9.8, "centre_eV": -3.01, "lower_mark_eV": -3.8, "upper_mark_eV": -1.9}, "P 3p": {"electrons_per_atom": 4.8, "centre_eV": -2.32, "lower_mark_eV": -4.3, "upper_mark_eV": -1.3}}, "shares_within_0.3_eV_of_the_valence_band_top_percent": {"P 3p": 57, "Cu 3d": 26, "Sr 4d": 12, "the rest": 5}, "shares_within_0.3_eV_of_the_conduction_band_bottom_percent": {"Sr 4d": 74, "P 3p": 5, "Cu 3d": 1, "the rest": 19}, "shares_of_the_highest_filled_state_percent": {"P 3p": 66, "Cu 3d": 23, "Sr 4d": 6, "the rest": 5}, "shares_of_the_lowest_empty_state_percent": {"Sr 4d": 73, "P 3p": 5, "Cu 3d": 1, "the rest": 21}}, "structure": {"cell": {"a": 4.221, "c": 8.291}, "sites": [["Li", "1a", 0, 0, 0], ["Sr", "2h", "1/3", "2/3", 0.2496], ["Cu", "1f", "2/3", "1/3", 0.5], ["P", "1b", 0, 0, 0.5], ["P", "1e", "2/3", "1/3", 0]], "relaxed_in": "r²SCAN", "starting_structure": "a calculated one from the Open Quantum Materials Database"}, "ground_state": {"method": "r²SCAN", "program": "our DFT code", "energy_above_hull_meV_per_atom": 20, "magnetic_order": "none"}, "notes_on_the_results": {"notes": ["The remaining notes are on the crystal's structure and ground state.", "At its size, the gap in r²SCAN is typically 20 to 40% too narrow, by our tests, and can be under half the real one."]}, "run_times": {"this_property": ["Our DFT code, r²SCAN single point with density of states, 2 runs (6 atoms, 256 k-points, 1,575-point k-mesh for the density of states): 25 to 28 s each on 4 vCPUs (Intel Xeon).", "Of these, the runs added for the analysis of the shells (methods run: r²SCAN) used 1.9 vCPU-minutes.", "Of these, the runs added for the analysis of the band edges (methods run: r²SCAN) used 1.7 vCPU-minutes.", "A calculation may also rest on runs that weren't added for it."]}}